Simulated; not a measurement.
{"formula": "BaBPO5", "space_group": "P3_221", "property": "Seebeck coefficient against doping and temperature", "of": {"carriers": "electrons"}, "method": {"name": "Boltzmann equation at a constant relaxation time, on HSE06's bands with spin–orbit coupling, as our own script fitted them to its levels and r²SCAN's", "program": "The DFT code and BoltzTraP2 26.3.1"}, "notes": ["BoltzTraP2 interpolated the bands from 69 k-points that symmetry leaves distinct, and misses further points near the edges by about 1 meV.", "Each mass is that of one parabolic band with as many electrons and the same conductivity or Seebeck coefficient.", "The values without an axis are for grains of all orientations side by side.", "While one sign of carrier conducts, the coefficient depends on how the relaxation time changes with energy, and not on its length. The second set of values has scattering in proportion to the density of states, which in doped crystals missed measurements by more, nearly always falling short, and sometimes had the wrong sign.", "The highest power factor is sought among the dopings of 10¹⁷ to 10²¹ per cm³ that give the coefficient the carriers' own sign, and leave the Fermi level within 0.5 eV of the gap.", "Doping only moves the Fermi level in the static crystal's bands, which is crude at 10²¹ per cm³. Phonon drag and polarons are left out, and whether the crystal can be so doped or so heated isn't calculated.", "The remaining notes are on the crystal's structure and ground state.", "The gap in r²SCAN is typically 20 to 30% too narrow, by our tests."], "caution": "Some of these results are doubtful; see the notes after them.", "structure": {"cell": {"a": 7.136, "c": 6.996}, "sites": [["Ba", "3a", 0.3939, 0, "2/3"], ["B", "3a", 0.9069, 0, "2/3"], ["P", "3b", 0.3891, 0, "1/6"], ["O", "3b", 0.9596, 0, "1/6"], ["O", "6c", 0.1391, 0.3216, 0.9633], ["O", "6c", 0.1433, 0.5702, 0.7006]], "relaxed_in": "r²SCAN", "starting_structure": "a measured one from the Crystallography Open Database"}, "values": {"net_doping_per_cm3": [1e+18, 1e+19, 1e+20, 1e+21], "seebeck_coefficient_microvolt_per_K": {"300 K": [-400, -210, -67, null], "600 K": [-490, -295, -122, null], "900 K": [-543, -346, -162, null]}, "seebeck_coefficient_with_scattering_by_density_of_states_microvolt_per_K": {"300 K": [-351, -166, -43, null], "600 K": [-441, -247, -84, null], "900 K": [-492, -296, -117, null]}, "seebeck_coefficient_by_axis_microvolt_per_K": {"a": {"300 K": [-400, -210, -67, null], "600 K": [-490, -295, -122, null], "900 K": [-543, -346, -162, null]}, "c": {"300 K": [-400, -209, -68, null], "600 K": [-491, -295, -122, null], "900 K": [-543, -346, -161, null]}}, "conductivity_over_relaxation_time_1e18_per_ohm_m_s": {"300 K": [0.057, 0.57, 5.4, null], "600 K": [0.055, 0.55, 5.3, null], "900 K": [0.053, 0.53, 5.1, null]}, "conductivity_over_relaxation_time_by_axis_1e18_per_ohm_m_s": {"a": {"300 K": [0.058, 0.57, 5.5, null], "600 K": [0.056, 0.56, 5.4, null], "900 K": [0.054, 0.53, 5.1, null]}, "c": {"300 K": [0.056, 0.55, 5.3, null], "600 K": [0.054, 0.54, 5.2, null], "900 K": [0.052, 0.51, 4.9, null]}}, "fermi_level_above_the_conduction_band_bottom_eV": {"300 K": [-0.05, 0.02, 0.15, null], "600 K": [-0.17, -0.04, 0.14, null], "900 K": [-0.3, -0.11, 0.11, null]}, "conductivity_mass_in_electron_masses": {"300 K": [0.49, 0.5, 0.52, null], "600 K": [0.51, 0.51, 0.53, null], "900 K": [0.53, 0.54, 0.56, null]}, "seebeck_mass_in_electron_masses": {"300 K": [0.48, 0.48, 0.5, null], "600 K": [0.49, 0.49, 0.5, null], "900 K": [0.49, 0.49, 0.49, null]}, "highest_power_factor_over_relaxation_time_1e10_W_per_m_K2_s": {"300 K": 2.9, "600 K": 7.9, "900 K": 13}, "doping_at_that_power_factor_per_cm3": {"300 K": 3e+19, "600 K": 8e+19, "900 K": 1e+20}, "seebeck_coefficient_at_that_power_factor_microvolt_per_K": {"300 K": -130, "600 K": -137, "900 K": -148}, "gap_of_these_bands_eV": 7.53}, "ground_state": {"method": "r²SCAN", "program": "dft", "energy_above_hull_meV_per_atom": 0, "magnetic_order": "none"}, "notes_on_the_results": {"notes": ["The bands are r²SCAN's, corrected by a fit to HSE06's own levels at 36 k-points. Near the edges the fit misses a point that is left out of it by about 1 meV, on average.", "The bands have a gap of 7.53 eV, against a gap of 6.40 eV in r²SCAN with spin–orbit coupling.", "Within 0.3 eV of their bottom, the conduction bands have minima at Γ (one valley).", "A null Seebeck coefficient at one doping is where the Fermi level would lie over 0.5 eV beyond the gap, which wasn't calculated."], "on_the_method": {"known_error": "In our only tests with gaps over 1 eV in r²SCAN, on three oxides and TiCoSb, whose gaps reach 2.2 eV, it fell short of all 14 measured coefficients, typically by a third."}}, "run_times": {"this_property": ["r²SCAN+SOC single point with band energies, 4 runs (24 atoms, 48 k-points): from 31 s (bands at 12 k-points) to 95 s (bands at 61 k-points) on 16 vCPUs (AMD EPYC), summing to 3.4 min.", "Gaussian-process model of a hybrid's correction to the bands, 3 runs: 1 to 2 s each on 4 vCPUs, summing to 5 s.", "HSE06+SOC single point with band energies, 3 runs (24 atoms, 18 k-points, light settings): from 2.4 min (bands at 9 k-points) to 3.5 min (bands at 12 k-points) on 32 vCPUs (AMD EPYC), summing to 8.5 min.", "BoltzTraP2, band interpolation and Boltzmann transport (24 atoms, 24 bands, 69 irreducible k-points): 6 s on 4 vCPUs (AMD EPYC).", "BoltzTraP2, band interpolation and search for valleys (24 atoms, 24 bands, 69 irreducible k-points): 2 s on 4 vCPUs (AMD EPYC).", "Together these used 5.5 vCPU-hours."]}}